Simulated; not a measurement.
{"formula": "Sc2O3", "space_group": "Ia-3", "property": "the electronic and static permittivities, Born charges and optical vibrations at Γ", "method": {"name": "the dielectric response, starting from the crystal as relaxed in HSE06", "program": "our DFT code", "run_in": "HSE06", "as_run": ["Our DFT code calculated the response to a field and the vibrations at Γ by perturbation theory in HSE06, for the relaxed crystal. The force constants come from a coarser k-mesh than usual, and are corrected by the change that r²SCAN shows between the two."], "by_quantity": ["birefringence: HSE06, of the electrons alone, at long wavelengths; in size", "refractive index: HSE06, of the electrons alone, at long wavelengths"], "in_general": "Perturbation theory gives the electronic permittivity and, except in most magnets, the Born charges. Where it can't take the ground state's functional, another stands in. Harmonic vibrations give the ions' part. Against measurements, r²SCAN's electronic permittivity was typically 5% off (HSE06's 2%), at worst 31% high or 66% low, and the top frequency 3%. Across 120 crystals, r²SCAN's static permittivity was typically 4% off below 20, and 21% above. Our DFT code gives the electrons' response and force constants. A repeat uses VASP. Our own scripts take slopes where runs give only forces or Berry phases, impose symmetry and sum rules, find the modes, and apply Gonze and Lee's formulas."}, "notes": ["Our DFT code calculated the response to a field and the vibrations at Γ by perturbation theory in HSE06, for the relaxed crystal. The force constants come from a coarser k-mesh than usual, and are corrected by the change that r²SCAN shows between the two."], "values": {"electronic_permittivity": 3.91, "static_permittivity": 14.7, "refractive_index": 1.978, "birefringence": 0, "lowest_optical_vibration_at_Γ_in_cm⁻¹": 170, "highest_vibration_at_Γ_without_the_longitudinal_shift_in_cm⁻¹": 674, "highest_vibration_at_Γ_with_the_longitudinal_shift_in_cm⁻¹": 730}, "structure": {"cell": {"a": 9.823}, "sites": [["Sc", "8a", 0, 0, 0], ["Sc", "24d", 0.2859, 0, 0.25], ["O", "48e", 0.0957, 0.1413, 0.6313]], "relaxed_in": "HSE06", "starting_structure": "a measured one from the Crystallography Open Database"}, "notes_on_the_results": {"notes": ["Electronic permittivity ε∞, with the ions held: 3.91. Well below the gap and above the vibrations, the mean gives a refractive index of 1.978.", "Born charges in e, as means over directions: Sc1 +3.77 (principal values +2.87, +4.21 and +4.21), Sc2 +3.65 (principal values +3.29, +3.50 and +4.15), O −2.45 (principal values −2.92, −2.27 and −2.17).", "Static permittivity, with the ions free and the cell held: 14.7. Of the 10.8 that the ions add to the mean, 3.45 comes from the vibration at 356 cm⁻¹ (kinetic energy 79% O and 21% Sc), 2.99 from that at 406 cm⁻¹ (73% O and 27% Sc) and 1.68 from that at 372 cm⁻¹ (53% O and 47% Sc). The lowest vibration that adds 0.1 or more is at 254 cm⁻¹ (94% Sc), and adds 0.33. The polar vibrations' mean frequency, weighted by what each adds and taken over inverse squares, is 358 cm⁻¹.", "Optical vibrations at Γ, without the longitudinal shift, run from 170 to 674 cm⁻¹, and number 117. The lowest one's kinetic energy is 87% Sc and 13% O, and the highest one's 89% O and 11% Sc. With the field that a long polar wave brings, the highest frequency in any direction is 730 cm⁻¹, and that vibration's kinetic energy is 69% O and 31% Sc."]}, "run_times": {"this_calculation": ["Our DFT code, HSE06 DFPT Γ-point phonons with their ground state (40 atoms, 2×2×2 k-mesh): 20 min on 16 vCPUs (AMD EPYC).", "Our DFT code, r²SCAN DFPT Γ-point phonons with their ground state, 2 runs (40 atoms): 2.7 min (2×2×2 k-mesh) and 8.5 min (3×3×3 k-mesh) on 16 vCPUs.", "Our DFT code, HSE06 single point (40 atoms, 2×2×2 k-mesh): 96 s on 16 vCPUs (Intel Xeon).", "Our DFT code, HSE06 DFPT permittivity and Born charges with their ground state (40 atoms, 2×2×2 k-mesh): 3.6 min on 16 vCPUs (AMD EPYC).", "Together these used 9.6 vCPU-hours."]}}